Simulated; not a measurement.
{"formula": "Au3SnBi2", "space_group": "Cmcm", "property": "electric field gradients and quadrupole couplings", "method": {"name": "r²SCAN+rVV10", "program": "dft", "known_error": "These runs use's own PAW data, which differ from the ground state's."}, "notes": ["Spin–orbit coupling is left out, which can move the gradients at and beside Au, Sn and Bi. In our tests it moved some heavy elements' by next to nothing, and Bi's in Bi₂Se₃ by over half."], "caution": "Some of these results are doubtful; see the notes after them.", "values": {"sites": {"Au1": {"Vzz_1e21_V_per_m2": -12.9, "asymmetry": 0.04, "isotope": "197Au", "quadrupole_coupling_size_MHz": 170, "highest_NQR_line_MHz": 85.1}, "Au2": {"Vzz_1e21_V_per_m2": -13.5, "asymmetry": 0.28, "isotope": "197Au", "quadrupole_coupling_size_MHz": 179, "highest_NQR_line_MHz": 90.6}, "Sn": {"Vzz_1e21_V_per_m2": -2.96, "asymmetry": 0.93}, "Bi": {"Vzz_1e21_V_per_m2": -8.39, "asymmetry": 0.52, "Vzz_axis": "along c", "isotope": "209Bi", "quadrupole_coupling_size_MHz": 85.7, "highest_NQR_line_MHz": 14.0}}}, "structure": {"cell": {"a": 13.603, "b": 7.736, "c": 5.554}, "sites": [["Au", "4a", 0, 0, 0], ["Au", "8e", 0.3481, 0, 0], ["Sn", "4c", 0, 0.3241, 0.25], ["Bi", "8g", 0.1718, 0.8377, 0.25]], "relaxed_in": "r²SCAN+rVV10", "starting_structure": "a calculated one from the Alexandria database"}, "ground_state": {"method": "r²SCAN+rVV10", "program": "dft", "energy_above_hull_meV_per_atom": 0, "magnetic_order": "none"}, "notes_on_the_results": {"notes": ["The gradients are for atoms at rest. Vzz is the tensor's principal value of largest size. A coupling is the size of eQVzz/h, for the isotope's tabulated quadrupole moment Q (Stone, IAEA, INDC(NDS)-0833, 2021, and for Bi arXiv:2503.19488). A site's number counts its element's sites in the structure's order.", "At Bi, a coarser mesh of k-points changes the gradient by 6%.", "By Löwdin's projections in the DFT code, Bi's p orbital along the axis of Vzz holds 1.09 electrons, and the two across it 1.09 each on average. These counts move charge from anions to cations, so they compare only between sites with like neighbours, and to about 0.03 electron. In our tests an imbalance of under 0.2 electron followed the gradient poorly.", "The gradient at Au1 and Au2 is less sure than the known error says. Those of linear gold(I) were 11 to 38% too small, and those of square-planar gold(III) up to 1.9 mm/s off, most of all where the measured one is near zero.", "At Au1, Au2 and Sn, a coarser mesh of k-points may change the gradient by up to a quarter, or by 0.04 × 10²¹ V/m² where it is small.", "Where the asymmetry is near 1, Vzz's sign and axis say little."]}, "run_times": {"this_property": ["r²SCAN+rVV10 single point with electric field gradients (12 atoms, 720 k-points): 4.3 min on 4 vCPUs (Intel Xeon).", "r²SCAN+rVV10 single point with electric field gradients on a coarser k-mesh as a check (12 atoms, 320 k-points): 87 s on 4 vCPUs (Intel Xeon).", "r²SCAN+rVV10 single point (12 atoms, 320 k-points): 23 s on 16 vCPUs (AMD EPYC).", "Together these used 29 vCPU-minutes."]}}